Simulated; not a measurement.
{"formula": "Ba4Nb14O23", "space_group": "Cmmm", "property": "Raman spectrum", "method": {"name": "harmonic modes at Γ, from force constants by perturbation theory in r²SCAN", "program": "The DFT code, with our own scripts for the modes and their symmetries", "known_error": "In our tests on 8 metals, half of 23 measured Raman lines were met within 2.1%, but three were 13 to 15% off; none of those crystals had an imaginary mode at Γ."}, "notes": ["Only a few kinds of bond are examined in naming a mode's motion, so it may also stretch others.", "The lines' areas aren't calculated.", "The k-points can move a metal's low modes far: in our tests a denser mesh raised one by half in one metal, and made a large imaginary one real in another."], "caution": "Some of these results are doubtful; see the notes after them.", "structure": {"cell": {"a": 12.471, "b": 20.834, "c": 4.154}, "sites": [["Ba", "8p", 0.1692, 0.3981, 0], ["Nb", "2a", 0, 0, 0], ["Nb", "2c", 0.5, 0, 0.5], ["Nb", "4h", 0.1632, 0, 0.5], ["Nb", "4i", 0, 0.2034, 0], ["Nb", "4j", 0, 0.099, 0.5], ["Nb", "4j", 0, 0.2975, 0.5], ["Nb", "8q", 0.1597, 0.201, 0.5], ["O", "2b", 0.5, 0, 0], ["O", "4g", 0.1706, 0, 0], ["O", "4h", 0.339, 0, 0.5], ["O", "4i", 0, 0.1002, 0], ["O", "4i", 0, 0.3039, 0], ["O", "4j", 0, 0.4045, 0.5], ["O", "8p", 0.1668, 0.1962, 0], ["O", "8q", 0.1665, 0.3013, 0.5], ["O", "8q", 0.1699, 0.0996, 0.5]], "relaxed_in": "r²SCAN", "starting_structure": "a measured one from the Crystallography Open Database"}, "values": {"lines_allowed_by_symmetry": 57, "strongest_line_cm-1": null, "strongest_line_percent_of_area": null, "strongest_line_efficiency_1e-9_per_cm_per_sr": null, "total_efficiency_1e-9_per_cm_per_sr": null, "lines": [{"frequency_cm-1": 69, "symmetry": "B1g", "kinetic_energy_and_motion": "Ba 52%, Nb 41%"}, {"frequency_cm-1": 83, "symmetry": "B1g", "kinetic_energy_and_motion": "Ba 86%"}, {"frequency_cm-1": 83, "symmetry": "B2g", "kinetic_energy_and_motion": "Ba 97%"}, {"frequency_cm-1": 84, "symmetry": "B3g", "kinetic_energy_and_motion": "Ba 97%"}, {"frequency_cm-1": 96, "symmetry": "Ag", "kinetic_energy_and_motion": "Ba 76%, Nb 22%"}, {"frequency_cm-1": 98, "symmetry": "B3g", "kinetic_energy_and_motion": "Nb 88%"}, {"frequency_cm-1": 107, "symmetry": "B1g", "kinetic_energy_and_motion": "Nb 45%, Ba 44%"}, {"frequency_cm-1": 112, "symmetry": "Ag", "kinetic_energy_and_motion": "Ba 88%"}, {"frequency_cm-1": 138, "symmetry": "B1g", "kinetic_energy_and_motion": "Nb 50%, O 40%"}, {"frequency_cm-1": 151, "symmetry": "Ag", "kinetic_energy_and_motion": "Nb 64%, Ba 22%"}, {"frequency_cm-1": 155, "symmetry": "B2g", "kinetic_energy_and_motion": "Nb 86%"}, {"frequency_cm-1": 158, "symmetry": "B1g", "kinetic_energy_and_motion": "Nb 84%"}, {"frequency_cm-1": 163, "symmetry": "B2g", "kinetic_energy_and_motion": "Nb 88%"}, {"frequency_cm-1": 164, "symmetry": "B3g", "kinetic_energy_and_motion": "Nb 90%"}, {"frequency_cm-1": 167, "symmetry": "Ag", "kinetic_energy_and_motion": "Nb 86%"}, {"frequency_cm-1": 178, "symmetry": "B3g", "kinetic_energy_and_motion": "Nb 86%"}, {"frequency_cm-1": 193, "symmetry": "B1g", "kinetic_energy_and_motion": "Nb 54%, O 46%"}, {"frequency_cm-1": 213, "symmetry": "B1g", "kinetic_energy_and_motion": "Nb 75%, O 25%"}, {"frequency_cm-1": 215, "symmetry": "Ag", "kinetic_energy_and_motion": "Nb 86%"}, {"frequency_cm-1": 216, "symmetry": "Ag", "kinetic_energy_and_motion": "Nb 94%"}, {"frequency_cm-1": 221, "symmetry": "B3g", "kinetic_energy_and_motion": "Nb 88%"}, {"frequency_cm-1": 226, "symmetry": "B1g", "kinetic_energy_and_motion": "Nb 66%, O 32%"}, {"frequency_cm-1": 246, "symmetry": "B1g", "kinetic_energy_and_motion": "Nb 81%, O 18%"}, {"frequency_cm-1": 250, "symmetry": "Ag", "kinetic_energy_and_motion": "Nb 97%"}, {"frequency_cm-1": 266, "symmetry": "Ag", "kinetic_energy_and_motion": "Nb 97%"}, {"frequency_cm-1": 283, "symmetry": "B2g", "kinetic_energy_and_motion": "O 100%"}, {"frequency_cm-1": 283, "symmetry": "B3g", "kinetic_energy_and_motion": "O 84%, Nb 16%"}, {"frequency_cm-1": 295, "symmetry": "B3g", "kinetic_energy_and_motion": "O 91%"}, {"frequency_cm-1": 296, "symmetry": "B1g", "kinetic_energy_and_motion": "O 84%, Nb 15%"}, {"frequency_cm-1": 301, "symmetry": "B2g", "kinetic_energy_and_motion": "O 96%"}, {"frequency_cm-1": 304, "symmetry": "B1g", "kinetic_energy_and_motion": "O 86%"}, {"frequency_cm-1": 305, "symmetry": "B3g", "kinetic_energy_and_motion": "O 96%"}, {"frequency_cm-1": 307, "symmetry": "B2g", "kinetic_energy_and_motion": "O 91%"}, {"frequency_cm-1": 332, "symmetry": "Ag", "kinetic_energy_and_motion": "O 84%, Nb 16%"}, {"frequency_cm-1": 333, "symmetry": "B1g", "kinetic_energy_and_motion": "O 92%"}, {"frequency_cm-1": 352, "symmetry": "B1g", "kinetic_energy_and_motion": "O 98%"}, {"frequency_cm-1": 368, "symmetry": "B1g", "kinetic_energy_and_motion": "O 98%"}, {"frequency_cm-1": 434, "symmetry": "B1g", "kinetic_energy_and_motion": "O 81%, Nb 19%; stretches Nb–O"}, {"frequency_cm-1": 442, "symmetry": "Ag", "kinetic_energy_and_motion": "O 92%; stretches Nb–O"}, {"frequency_cm-1": 460, "symmetry": "B2g", "kinetic_energy_and_motion": "O 95%; stretches Nb–O"}, {"frequency_cm-1": 478, "symmetry": "B3g", "kinetic_energy_and_motion": "O 95%; stretches Nb–O"}, {"frequency_cm-1": 480, "symmetry": "Ag", "kinetic_energy_and_motion": "O 95%; stretches Nb–O"}, {"frequency_cm-1": 485, "symmetry": "B1g", "kinetic_energy_and_motion": "O 93%; stretches Nb–O"}, {"frequency_cm-1": 486, "symmetry": "Ag", "kinetic_energy_and_motion": "O 97%; stretches Nb–O"}, {"frequency_cm-1": 496, "symmetry": "B1g", "kinetic_energy_and_motion": "O 91%; stretches Nb–O"}, {"frequency_cm-1": 504, "symmetry": "B2g", "kinetic_energy_and_motion": "O 94%; stretches Nb–O"}, {"frequency_cm-1": 519, "symmetry": "B3g", "kinetic_energy_and_motion": "O 93%; stretches Nb–O"}, {"frequency_cm-1": 520, "symmetry": "Ag", "kinetic_energy_and_motion": "O 96%; stretches Nb–O"}, {"frequency_cm-1": 520, "symmetry": "B1g", "kinetic_energy_and_motion": "O 94%; stretches Nb–O"}, {"frequency_cm-1": 527, "symmetry": "B3g", "kinetic_energy_and_motion": "O 94%; stretches Nb–O"}, {"frequency_cm-1": 528, "symmetry": "Ag", "kinetic_energy_and_motion": "O 99%; stretches Nb–O"}, {"frequency_cm-1": 537, "symmetry": "Ag", "kinetic_energy_and_motion": "O 97%; stretches Nb–O"}, {"frequency_cm-1": 551, "symmetry": "B1g", "kinetic_energy_and_motion": "O 90%; stretches Nb–O"}, {"frequency_cm-1": 568, "symmetry": "Ag", "kinetic_energy_and_motion": "O 99%; stretches Nb–O"}, {"frequency_cm-1": 577, "symmetry": "Ag", "kinetic_energy_and_motion": "O 98%; stretches Nb–O"}, {"frequency_cm-1": 609, "symmetry": "Ag", "kinetic_energy_and_motion": "O 99%; stretches Nb–O"}, {"frequency_cm-1": 639, "symmetry": "Ag", "kinetic_energy_and_motion": "O 100%; stretches Nb–O"}], "optical_modes_by_where_symmetry_allows_them": {"Raman": "19Ag + 19B1g + 8B2g + 11B3g", "infrared": "16B1u + 21B2u + 21B3u", "neither Raman nor infrared": "5Au"}}, "ground_state": {"method": "r²SCAN", "program": "dft", "energy_above_hull_meV_per_atom": 0, "magnetic_order": "none"}, "notes_on_the_results": {"notes": ["In r²SCAN the crystal has no gap, so any laser would be in resonance.", "An imaginary frequency means that in r²SCAN the crystal would distort along that vibration. Moving the atoms along the vibration at 73i cm⁻¹ would lower the space group to Cmm2.", "An imaginary mode, B1u at 73i cm⁻¹, isn't Raman-active, and so isn't among the lines.", "Its harmonic spectrum, by frozen waves, has a mode of 73i cm⁻¹ at Γ, so the crystal may distort at 0 K, and all of this is for the undistorted structure."]}, "run_times": {"this_property": ["r²SCAN DFPT Γ-point phonons with their ground state (41 atoms, 160 k-points): 12 h on 16 vCPUs (Intel Xeon)."]}}